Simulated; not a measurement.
{"formula": "Sc3NiSi3", "space_group": "C2/m", "property": "orbital make-up of the electronic states", "method": {"name": "r²SCAN, with Löwdin's projections of the states", "program": "our DFT code", "known_error": "In our tests on 61 crystals, our DFT code and VASP agreed within 0.05 eV on a centre and 1 point on a share nine times in ten, but another choice of orbitals often changes a share by 10 to 60% of itself, and typically moves a centre by 0.1 eV, or by 0.3 for an early metal's d and 0.7 for a metal's p."}, "notes": ["Our DFT code projects the states on free atoms' orbitals, made orthogonal by Löwdin's method, and our own script averages over energy, so counts and shares are approximate.", "A shell's centre is the mean energy of the middle 80% of its filled states, over all its element's atoms, and its marks are the means around their 10% and 90% points. Its count includes its share of the bonds, so a formally empty shell has one too.", "Energies are from the Fermi level, and states are counted down to −12 eV, or −17 for Sc 3d and Si 3p. A shell may have gaps between its marks, so its centre is a mean and needn't be a level. Weight in a distant band can pull a mark far out, and the centre too.", "Densities of states are of both spins, and are converged to about 5%, except beside narrow peaks and in dips. Those at the Fermi level are averaged over about 0.1 eV, so beside a steep edge they take in its tail.", "The rest of the states lies in shells that aren't named, such as most elements' outer s, or in no orbital, as between the atoms. Most metals' empty p shells aren't projected on, so their neighbours' counts and shares take in part of that weight.", "The d shell of Sc is wide enough to take in part of the neighbours' states, so its weight in the filled states and at the Fermi level can be too high."], "caution": "The crystal's structure or ground state is in some doubt; see the notes after the results.", "structure": {"cell": {"a": 9.789, "b": 3.975, "c": 12.786, "beta": 110.3}, "sites": [["Sc", "4i", 0.0262, 0, 0.3794], ["Sc", "4i", 0.1002, 0, 0.9209], ["Sc", "4i", 0.2431, 0, 0.2267], ["Ni", "4i", 0.2556, 0, 0.5954], ["Si", "4i", 0.3664, 0, 0.4546], ["Si", "4i", 0.382, 0, 0.924], ["Si", "4i", 0.4596, 0, 0.7627]], "relaxed_in": "r²SCAN", "starting_structure": "a calculated one from the Materials Project"}, "values": {"filled_shells": {"Sc 3d": {"electrons_per_atom": 1.9, "centre_eV": -1.95, "lower_mark_eV": -6.1, "upper_mark_eV": -0.3}, "Ni 3d": {"electrons_per_atom": 8.9, "centre_eV": -2.36, "lower_mark_eV": -3.7, "upper_mark_eV": -1.1}, "Si 3p": {"electrons_per_atom": 3.2, "centre_eV": -3.2, "lower_mark_eV": -6.4, "upper_mark_eV": -1.1}}, "states_at_the_fermi_level_per_eV_per_atom": 0.47, "mean_states_per_eV_per_atom_in_ranges_from_the_fermi_level": {"−1.5 to 0 eV": 0.55, "−0.3 to 0 eV": 0.53, "0 to 0.3 eV": 0.38, "0 to 1.5 eV": 0.49}, "shares_at_the_fermi_level_percent": {"Sc 3d": 60, "Si 3p": 18, "Ni 3d": 13, "the rest": 8}, "states_at_the_fermi_level_per_eV_per_atom_of_its_element": {"Sc 3d": 0.66, "Ni 3d": 0.44, "Si 3p": 0.2}}, "ground_state": {"method": "r²SCAN", "program": "our DFT code", "energy_above_hull_meV_per_atom": 0, "magnetic_order": "none"}, "notes_on_the_results": {"notes": ["Within 1.5 eV of the Fermi level the density of states, per eV and atom and averaged over about 0.1 eV, is highest (0.81) at the lower end of that range. Within 1.5 eV of the Fermi level it is lowest (0.29) at −1.00 eV.", "The remaining notes are on the crystal's structure and ground state.", "Learned potentials relaxed some other structures of this formula and put them higher, and DFT didn't calculate them, so one may still be lower."]}, "run_times": {"this_property": ["Our DFT code, r²SCAN single point with density of states (14 atoms, 10×10×10 k-mesh, 18×18×18 k-mesh for the density of states): 2.9 min on 16 vCPUs (AMD EPYC)."]}}